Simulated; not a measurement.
{"formula": "YNbSi", "space_group": "I4/mmm", "property": "optical response and colour of a metal", "method": {"name": "r²SCAN", "program": "dft", "known_error": "In our tests on 21 metals, its reflectance near 633 nm missed the measured one by 4 percentage points in the median, but by 19 to 28 in copper, TiN and AuAl₂, and in an earlier test by 38 in VN."}, "notes": ["The spectrum is that of independent particles, without local fields or spin–orbit coupling. The free electrons' damping isn't calculated, but taken as 0.1 eV. The transitions between bands are smeared by 0.1 eV, and their lifetimes, which would smooth peaks and dips, are left out.", "A reflectance is a flat surface's at normal incidence, and the colour is that of its mirror reflection in daylight. They and ε are means over polarisations. The film is free-standing and has that mean ε, and the sunlight is AM1.5G. The sphere is far smaller than the wavelength, and a value for a range is a mean over photon energy. The dip is the lowest clear local minimum from 390 to 750 nm, and its place is only rough.", "These are the figures of the magnetic order that is given, and can change much with that order. The plasma energy and colour can be far off if the moments are false.", "The lowest plasmon is taken as the first energy at which ε₁ rises through zero with an ε₂ under 2, or under 5 if that zero is sharp. The strongest peak of energy loss can lie far higher. Over 8 eV ε₁ often grazes zero, so the plasmon can be many eV wide, and another zero could have counted. Its energy hasn't been tested against measurement.", "The remaining notes are on the crystal's structure and ground state.", "r²SCAN can give a metal moments that are too large, or that the real one lacks, and can choose the wrong order."], "structure": {"cell": {"a": 3.977, "c": 15.709}, "sites": [["Y", "4e", 0, 0, 0.176], ["Nb", "4c", 0, 0.5, 0], ["Si", "4e", 0, 0, 0.3782]], "relaxed_in": "r²SCAN", "starting_structure": "a calculated one from the Alexandria database"}, "values": {"unscreened_plasma_energy_of_free_electrons_eV": 3.57, "least_unscreened_plasma_energy_over_polarisations_eV": 2.19, "polarisation_of_plasmon_and_onset": "across c", "lowest_plasmon_eV": 16.25, "interband_onset_eV": null, "reflectance_percent": {"450 nm": 49, "550 nm": 50, "633 nm": 48, "650 nm": 48}, "permittivity_at_633_nm": {"ε1": 4.2, "ε2": 17}, "dip_in_reflectance": {"wavelength_nm": 650, "reflectance_percent": 48}, "interband_ε2": {"0.5 eV": 58, "0.75 eV": 45, "1 eV": 25, "1.25 eV": 23, "1.5 eV": 19, "2 eV": 17, "3 eV": 13, "5 eV": 7.2}, "colour_CIELAB": {"L*": 76, "a*": -2, "b*": 1, "C*": 3}, "sunlight_absorbed_by_an_opaque_piece_percent": 45, "daylight_through_a_10_nm_film_percent": 25, "width_of_hyperbolic_range_eV": 0.0, "absorption_of_a_small_sphere_in_water_um2_per_um3": {"400 to 700 nm": 15, "700 to 1350 nm": 6.5}, "mean_interband_ε2_from_800_to_2500_nm": 33}, "ground_state": {"method": "r²SCAN", "program": "dft", "energy_above_hull_meV_per_atom": 39, "magnetic_order": "antiferromagnetic"}, "notes_on_the_results": {"notes": ["The free electrons' plasma energy is 3.57 eV (4.1 across c and 2.2 along c). The plasmon is given for light polarised across c, where the crystal conducts best. That polarisation's ε₁ first rises through zero at 1.67 eV, but with an ε₂ of 18 that is too damped to count as a plasmon. The lowest zero that is sharp, or has little loss, is the plasmon at 16.25 eV.", "Up to 8 eV, the mean ε₂ of the transitions between bands has a local peak of 8.0 at 7.2 eV. For light polarised across c, the ε₂ of the transitions between bands is already over 1 at 0.3 eV, the lowest energy that is looked at, so no onset is given. A clear window, in which it stays under 1 just above the plasmon, is looked for only where the plasmon lies under 5 eV.", "At 633 nm, depending on the polarisation, it reflects 49% across c and 46% along c, a contrast of 4 points by the unrounded values.", "The absorption of a small sphere of it in water has no strong, clear peak between 0.5 and 5 eV, but rises to 67 μm² per μm³ by 5 eV. The sphere's plasmon needs ε₁ near −3.5 and a small ε₂.", "From 5.26 eV to 6.83 eV, ε₁ is negative for one polarisation and positive for another, and that is the widest of several such stretches. But to count as hyperbolic it has to be larger in size than ε₂ in both, and no such range is 0.05 eV wide. Within that stretch it comes nearest at 6.56 eV, where ε is −1.4 + 6.3i across c and 2.1 + 8.0i along c.", "The remaining notes are on the crystal's structure and ground state.", "The crystal lies 39 meV per atom above another structure of this formula, one from OQMD in space group P4/nmm."]}, "run_times": {"this_property": ["r²SCAN single point with independent-particle optics (12 atoms, 392 k-points, 169 bands, k·p interpolation between the k-points, spin-polarised): 83 s on 16 vCPUs (AMD EPYC)."]}}